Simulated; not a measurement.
{"formula": "LaZnGa2Al", "space_group": "I-4m2", "property": "plasma frequency and Fermi velocity", "method": {"name": "r²SCAN", "program": "The DFT code and BoltzTraP2 26.3.1", "known_error": "In our tests on 28 metals, its plasma frequencies missed the measured ones by 13% in the median and were mostly too high, most of all in the magnets Fe and FeSn, at 1.7 and 2.6 times the measured."}, "notes": ["BoltzTraP2 interpolated the bands from 3434 irreducible k-points. The sums over the Fermi surface are at 300 K, without spin–orbit coupling. The plasma frequency is Drude's, unscreened. All electrons are taken to have one mean free path λ, which isn't calculated. Correlations that make electrons heavier are left out."], "values": {"plasma_frequency_eV": 3.59, "rms_fermi_velocity_1e5_m_per_s": 5.77, "resistivity_times_mean_free_path_1e-16_ohm_m2": 23.8, "lowest_plasma_frequency_eV": 3.5, "highest_plasma_frequency_eV": 3.63, "resistivity_times_mean_free_path_along_best_axis_1e-16_ohm_m2": 23.3, "resistivity_times_mean_free_path_along_worst_axis_1e-16_ohm_m2": 24.0}, "structure": {"cell": {"a": 4.303, "c": 10.726}, "sites": [["La", "2a", 0, 0, 0], ["Zn", "2c", 0, 0.5, 0.25], ["Ga", "4e", 0, 0, 0.3836], ["Al", "2d", 0, 0.5, 0.75]], "relaxed_in": "r²SCAN", "starting_structure": "a calculated one from the Alexandria database"}, "ground_state": {"method": "r²SCAN", "program": "dft", "energy_above_hull_meV_per_atom": 0, "magnetic_order": "none"}, "notes_on_the_results": {"notes": ["The plasma frequency is 3.63 eV in the ab plane and 3.50 along c, with a root mean square of 3.59. On their own k-mesh, these sums have 0.29 states per eV and atom at the Fermi level.", "The resistivity times λ is 24.0 × 10⁻¹⁶ Ω m² in the ab plane and 23.3 along c, with a harmonic mean of 23.8."]}, "run_times": {"this_property": ["r²SCAN single point with band energies, 6 runs (5 atoms, 512 k-points): from 8 s (bands at 89 k-points) to 25 s (bands at 320 k-points) on 4 vCPUs (AMD EPYC), summing to 2.0 min.", "r²SCAN single point with band energies, 3 runs (5 atoms, 512 k-points): from 9 s (bands at 444 k-points) to 33 s (bands at 3,434 k-points) on 16 vCPUs (AMD EPYC), summing to 57 s.", "BoltzTraP2, band interpolation and Boltzmann transport, 4 runs (5 atoms, 3 bands): from 6 s (89 irreducible k-points) to 13 s (1,224 irreducible k-points) on 4 vCPUs (AMD EPYC), summing to 32 s.", "BoltzTraP2, band interpolation and Boltzmann transport (5 atoms, 3 bands, 3,434 irreducible k-points): 53 s on 32 vCPUs (AMD EPYC).", "Together these used 54 vCPU-minutes."]}}